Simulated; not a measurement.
{"formula": "MgHF3", "space_group": "P2_1/m", "property": "electric field gradients and quadrupole couplings", "method": {"name": "r²SCAN+rVV10", "program": "dft", "known_error": "In our tests on 74 crystals, 83 quadrupole couplings of various elements lay typically 10% from the measured ones, and within 25% four times in five, though small ones can be far off."}, "notes": ["The gradients are for atoms at rest. Vzz is the tensor's principal value of largest size. A coupling is the size of eQVzz/h, for the isotope's tabulated quadrupole moment Q (Stone, IAEA, INDC(NDS)-0833, 2021). A site's number counts its element's sites in the structure's order.", "Our tests had no ²H.", "The remaining notes are on the crystal's structure and ground state.", "The gap of a halide in r²SCAN+rVV10 is typically 25 to 35% too narrow, by our tests."], "caution": "Some of these results are doubtful; see the notes after them.", "values": {"sites": {"Mg": {"Vzz_1e21_V_per_m2": 1.1, "asymmetry": 0.43, "Vzz_axis": "at 59° to its shortest bond (to F)", "isotope": "25Mg", "quadrupole_coupling_size_MHz": 5.29, "highest_NQR_line_MHz": 1.53}, "H": {"Vzz_1e21_V_per_m2": 1.79, "asymmetry": 0.03, "isotope": "2H", "quadrupole_coupling_size_MHz": 0.124, "highest_NQR_line_MHz": 0.094}, "F1": {"Vzz_1e21_V_per_m2": -6.56, "asymmetry": 0.84}, "F2": {"Vzz_1e21_V_per_m2": 16.3, "asymmetry": 0.27}, "F3": {"Vzz_1e21_V_per_m2": -2.95, "asymmetry": 0.06}}}, "structure": {"cell": {"a": 4.725, "b": 3.061, "c": 7.002, "beta": 83.26}, "sites": [["Mg", "2e", 0.0638, 0.25, 0.1793], ["H", "2e", 0.2699, 0.25, 0.4993], ["F", "2e", 0.1195, 0.25, 0.6712], ["F", "2e", 0.3583, 0.25, 0.3603], ["F", "2e", 0.785, 0.25, 0.9827]], "relaxed_in": "r²SCAN+rVV10", "starting_structure": "a calculated one from the Alexandria database"}, "ground_state": {"method": "r²SCAN+rVV10", "program": "dft", "energy_above_hull_meV_per_atom": 54, "magnetic_order": "none"}, "notes_on_the_results": {"notes": ["Where the asymmetry is near 1, Vzz's sign and axis say little."]}, "run_times": {"this_property": ["r²SCAN+rVV10 single point with electric field gradients (10 atoms, 384 k-points): 9 s on 4 vCPUs (Intel Xeon)."]}}